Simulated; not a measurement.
{"formula": "CsLiGaI3", "space_group": "P2_1/m", "property": "relaxed structure and formation energy", "method": {"name": "r²SCAN+rVV10", "program": "our DFT code"}, "notes": ["A learned potential took the relaxation's first steps, and DFT finished it. No distortion of lower symmetry was looked for, except any that an order of spins or orbitals brings, so the crystal may be unstable against one.", "The values with spin–orbit coupling rest on a further run, with no atom moved. All the others leave it out. In our tests on six compounds, our DFT code and VASP differed by 0.01 eV per atom on average in the coupling's effect on the formation energy.", "The hull is built from a list of measured and predicted phases of these elements, in the same method. Most of those were relaxed by a learned potential and then loosely by DFT, which in a few left the potential's cell as it was.", "A label such as I1 counts that element's sites, in the structure's order.", "The formation energy is relative to bcc Cs, bcc Li, α-Ga and solid I₂.", "Our list of phases has no other structure of this formula, so none was compared.", "The gap of a halide in r²SCAN+rVV10 is typically 25 to 35% too narrow, by our tests."], "values": {"formation_energy_eV_per_atom": -1.119, "energy_above_hull_meV_per_atom": 96, "cohesive_energy_eV_per_atom": 2.75, "band_gap_eV": 3.16, "gap_is_direct": false, "least_direct_gap_eV": 3.27, "density_g_per_cm3": 3.98, "volume_Å3_per_atom": 41.08, "magnetic_order": "none", "formation_energy_with_spin_orbit_eV_per_atom": -1.106, "band_gap_with_spin_orbit_eV": 3.1, "least_direct_gap_with_spin_orbit_eV": 3.19, "dimensions_of_bonding": 3, "is_polar": false, "nearest_neighbours_Å": {"Li–I": 2.71, "Ga–I": 3.09, "Cs–I": 3.79}, "neighbours": {"Cs": "7 I at 3.79 to 3.94 Å", "Li": "4 I (1 at 2.71, 2 at 2.81 and 1 at 2.83 Å) [LiI₄ tetrahedron, angles 101 to 116°]", "Ga": "6 I at 3.09 to 3.55 Å [GaI₆ octahedron, uneven bonds, angles 84 to 95°]", "I1": "1 Li at 2.71 Å, 2 Ga at 3.34 Å and 3 Cs (1 at 3.82 and 2 at 3.85 Å)", "I2": "3 Ga (1 at 3.09 and 2 at 3.26 Å) and 2 Cs at 3.79 Å", "I3": "3 Li (2 at 2.81 and 1 at 2.83 Å), 1 Ga at 3.55 Å and 2 Cs at 3.94 Å"}, "shortest_distances_of_other_pairs_Å": {"Li–Li": 3.6, "Li–Ga": 3.88}, "lowest_mixture_of_other_formulas": [{"formula": "CsGaI3", "space_group": "P2_1/c", "share_of_atoms": 0.417, "formation_energy_eV_per_atom": -1.104, "structure_is_from": "Alexandria"}, {"formula": "Cs3Li2I5", "space_group": "C2/m", "share_of_atoms": 0.278, "formation_energy_eV_per_atom": -1.628, "structure_is_from": "the Materials Project"}, {"formula": "LiI", "space_group": "Fm-3m", "share_of_atoms": 0.222, "formation_energy_eV_per_atom": -1.365, "structure_is_from": "the Materials Project"}, {"formula": "Ga", "share_of_atoms": 0.083}], "energy_above_that_mixture_meV_per_atom": 96}, "structure": {"cell": {"a": 10.098, "b": 4.78, "c": 10.742, "beta": 108.05}, "sites": [["Cs", "2e", 0.2083, 0.25, 0.2449], ["Li", "2e", 0.0986, 0.25, 0.6178], ["Ga", "2e", 0.6634, 0.25, 0.1242], ["I", "2e", 0.1046, 0.25, 0.8716], ["I", "2e", 0.5316, 0.25, 0.8234], ["I", "2e", 0.8129, 0.25, 0.47]], "relaxed_in": "r²SCAN+rVV10", "before_relaxation": {"source": "a calculated one from the Alexandria database", "space_group": "P2_1/m", "cell": {"a": 10.545, "b": 4.843, "c": 11.058, "beta": 105.09}, "sites": [["Cs", "2e", 0.1899, 0.25, 0.223], ["Li", "2e", 0.0923, 0.25, 0.6066], ["Ga", "2e", 0.6545, 0.25, 0.1353], ["I", "2e", 0.1144, 0.25, 0.8579], ["I", "2e", 0.5523, 0.25, 0.8443], ["I", "2e", 0.822, 0.25, 0.4814]]}}, "notes_on_the_results": {"notes": ["Through its 4 I, Li shares edges with 2 Li and 2 Ga, and corners with 2 Li (Li–I–Li 116°) and 1 Ga. Through its 6 I, Ga shares edges with 2 Li and 4 Ga, and a corner with 1 Li. That count leaves out Cs.", "No moments survive from a start with parallel spins.", "The band gap is indirect, from a point near k = (0, 0.22, 0.49) to the zone-boundary point k = (0.5, 0, −0.5). The least direct gap lies at the zone-boundary point k = (0.5, 0, −0.5). Here k is in the reciprocal axes of the conventional cell."], "on_the_method": {"known_error": "On compounds with a large volume per atom in our tests, it missed measured formation enthalpies by 0.06 eV per atom and volumes by 1.7% on average. Its competing phases and elements may have used any of our builds. Put on one zero, their energies agreed within 0.13 meV per atom in nine of ten, but about one magnetic run in fifty ended in another state."}}, "run_times": {"relaxation_and_ground_state": ["The learned potential PET-MAD, first guess at the structure, which DFT may not use (12 atoms): 9 s on 4 vCPUs (AMD EPYC).", "Our DFT code, r²SCAN+rVV10 single point, 2 runs (12 atoms): 15 s (12 k-points) and 44 s (24 k-points, spin-polarised) on 4 vCPUs (Intel Xeon).", "Our DFT code, r²SCAN+rVV10 relaxation, 2 runs (12 atoms): 16 s (80 k-points, 2 steps) and 22 s (24 k-points, 8 steps) on 16 vCPUs (Intel Xeon).", "Our DFT code, r²SCAN+rVV10 single point with band energies, 2 runs (12 atoms, 24 k-points): 10 s (bands at 32 k-points) and 18 s (bands at 74 k-points) on 16 vCPUs (Intel Xeon).", "Our DFT code, r²SCAN+rVV10 single point with band energies (12 atoms, 24 k-points, bands at 15 k-points): 25 s on 4 vCPUs (Intel Xeon).", "Our DFT code, r²SCAN+rVV10+SOC single point with band energies (12 atoms, 12 k-points, bands at 13 k-points): 15 s on 16 vCPUs (Intel Xeon).", "Together these used 28 vCPU-minutes."]}}